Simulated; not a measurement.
{"formula": "Y6C2NTe3", "space_group": "C2/m", "property": "relaxed structure and formation energy", "method": {"name": "r²SCAN", "program": "dft", "known_error": "On compounds other than oxides and halides in our tests, it missed measured formation enthalpies by 0.06 eV per atom and volumes by 1.6% on average. Its competing phases and elements may have used any of our builds. Put on one zero, their energies agreed within 0.13 meV per atom in nine of ten, but about one magnetic run in fifty ended in another state."}, "notes": ["A learned potential took the relaxation's first steps, and DFT finished it. No distortion of lower symmetry was looked for, except any that an order of spins or orbitals brings, so the crystal may be unstable against one.", "The values with spin–orbit coupling rest on a further run, with no atom moved. All the others leave it out.", "The hull is built from a list of measured and predicted phases of these elements, in the same method. Most of those were relaxed by a learned potential and then loosely by DFT, which in a few left the potential's cell as it was.", "In our tests the cohesive energies of 22 transition metals missed by 0.4 eV per atom on average, and a compound carries its elements' errors in proportion.", "The states at the Fermi level are averaged over about 0.1 eV.", "A label such as Y1 counts that element's sites, in the structure's order.", "Our list of phases has no other structure of this formula, so none was compared."], "values": {"formation_energy_eV_per_atom": -1.271, "energy_above_hull_meV_per_atom": 46, "cohesive_energy_eV_per_atom": 5.57, "band_gap_eV": 0.0, "states_at_fermi_level_per_eV_per_atom": 0.26, "unenhanced_sommerfeld_coefficient_mJ_per_K2_per_mol_of_atoms": 0.61, "density_g_per_cm3": 6.03, "volume_Å3_per_atom": 21.91, "magnetic_order": "none", "formation_energy_with_spin_orbit_eV_per_atom": -1.267, "band_gap_with_spin_orbit_eV": 0.0, "states_at_fermi_level_with_spin_orbit_per_eV_per_atom": 0.26, "dimensions_of_bonding": 3, "is_polar": false, "nearest_neighbours_Å": {"Y–C": 2.56, "Y–N": 2.56, "Y–Te": 3.09}, "neighbours": {"Y1": "2 C at 2.56 Å, 1 N at 2.56 Å, 3 Te at 3.09 Å and 3 Y at 3.41 Å [YC₂NTe₃ octahedron, angles 76 to 96°]", "Y2": "2 C at 2.56 Å, 1 N at 2.56 Å, 3 Te at 3.09 Å and 3 Y at 3.41 Å [YC₂NTe₃ octahedron, angles 76 to 97°]", "C": "6 Y at 2.56 Å", "N": "6 Y at 2.56 Å", "Te1": "6 Y at 3.09 Å", "Te2": "6 Y at 3.09 Å"}, "lowest_mixture_of_other_formulas": [{"formula": "Y2CTe", "space_group": "P6_3/mmc", "share_of_atoms": 0.583, "formation_energy_eV_per_atom": -1.092, "structure_is_from": "OQMD"}, {"formula": "Y6CTe5", "space_group": "C2/m", "share_of_atoms": 0.25, "formation_energy_eV_per_atom": -1.414, "structure_is_from": "Alexandria"}, {"formula": "YN", "space_group": "Fm-3m", "share_of_atoms": 0.167, "formation_energy_eV_per_atom": -1.959, "structure_is_from": "the Materials Project"}], "energy_above_that_mixture_meV_per_atom": 46}, "structure": {"cell": {"a": 6.621, "b": 11.466, "c": 7.269, "beta": 107.65}, "sites": [["Y", "4i", 0.2708, 0, 0.8119], ["Y", "8j", 0.2291, 0.1667, 0.1878], ["C", "4g", 0, 0.3333, 0], ["N", "2a", 0, 0, 0], ["Te", "2d", 0, 0.5, 0.5], ["Te", "4h", 0, 0.167, 0.5]], "relaxed_in": "r²SCAN", "before_relaxation": {"source": "a calculated one from the Alexandria database", "space_group": "C2/m", "cell": {"a": 6.613, "b": 11.452, "c": 7.32, "beta": 107.52}, "sites": [["Y", "4i", 0.271, 0, 0.8125], ["Y", "8j", 0.229, 0.1666, 0.187], ["C", "4g", 0, 0.3333, 0], ["N", "2a", 0, 0, 0], ["Te", "2d", 0, 0.5, 0.5], ["Te", "4h", 0, 0.167, 0.5]]}}, "notes_on_the_results": {"notes": ["Through its 2 C, 1 N and 3 Te, each Y shares edges with 12 Y, and corners with 6 Y (Y–C/N/Te–Y 180°).", "The formation energy is relative to hcp Y (ferromagnetic in r²SCAN, unlike the real metal; the moments lower that metal by about 40 meV per Y atom), graphite, N₂ molecules and trigonal Te.", "No lower state came from starting with parallel spins."]}, "run_times": {"relaxation_and_ground_state": ["The learned potential PET-MAD, first guess at the structure, which DFT may not use (12 atoms): 13 s on 4 vCPUs (AMD EPYC).", "r²SCAN single point, 2 runs (12 atoms): 16 s (135 k-points, light settings) and 18 s (32 k-points, spin-polarised) on 4 vCPUs (AMD EPYC).", "r²SCAN single point, 3 runs (12 atoms): from 10 s (135 k-points, spin-polarised, light settings) to 12 s (360 k-points) on 16 vCPUs (AMD EPYC), summing to 33 s.", "r²SCAN relaxation (12 atoms, 180 k-points, 5 steps): 21 s on 16 vCPUs (AMD EPYC).", "r²SCAN single point with band energies (12 atoms, 180 k-points, bands at 241 k-points): 15 s on 16 vCPUs (AMD EPYC).", "r²SCAN single point with density of states (12 atoms, 84 k-points, 672-point k-mesh for the density of states): 16 s on 16 vCPUs (AMD EPYC).", "r²SCAN+SOC single point with density of states (12 atoms, 84 k-points, 672-point k-mesh for the density of states): 48 s on 16 vCPUs (AMD EPYC).", "Together these used 39 vCPU-minutes."]}}